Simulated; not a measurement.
{"formula": "Er(OH)2Br", "space_group": "P2_1/m", "property": "band gap", "method": {"name": "HSE06, without phonons or spin–orbit coupling", "program": "our DFT code", "known_error": "In our tests on crystals other than halides to which it gave 4 to 6 eV, HSE06 missed 14 measured band gaps by 0.4 eV on average, nearly always too narrow, and 28 edges of absorption by as much, either way."}, "notes": ["Real 4f levels can lie within the gap, and absorb light below it.", "The remaining notes are on the crystal's structure and ground state.", "Er is calculated as trivalent, with its 4f electrons held in the core, so their moment and levels are left out. Its PAW file is pslibrary's, regenerated with an added f projector that was set by agreement with VASP."], "values": {"band_gap_eV": 5.24, "gap_type": "direct", "valence_top_at": "Γ", "conduction_bottom_at": "Γ", "least_direct_gap_eV": 5.24}, "structure": {"cell": {"a": 6.164, "b": 3.61, "c": 6.844, "beta": 106.14}, "sites": [["Er", "2e", 0.217, 0.25, 0.3974], ["O", "2e", 0.0459, 0.25, 0.6538], ["O", "2e", 0.6059, 0.25, 0.4165], ["H", "2e", 0.1382, 0.25, 0.794], ["H", "2e", 0.6222, 0.25, 0.2797], ["Br", "2e", 0.7244, 0.25, 0.9265]], "relaxed_in": "r²SCAN+rVV10", "starting_structure": "a calculated one, made by putting other elements into a structure from the Materials Project or the Crystallography Open Database and relaxing it with the learned potential PET-OMat"}, "ground_state": {"method": "r²SCAN+rVV10", "program": "our DFT code", "energy_above_hull_meV_per_atom": 0, "band_gap_eV": 4.42, "magnetic_order_without_4f_moments": "none"}, "run_times": {"this_property": ["Our DFT code, HSE06 single point with band energies (12 atoms, 45 k-points, bands at 3 k-points): 41 s on 16 vCPUs (Intel Xeon)."]}}